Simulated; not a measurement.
{"material": "R-3m PtTe(0001) on Fm-3m Co₂MnAl(111)", "family": "joints between two conductors", "design": {"substrate": "Co2MnAl", "film": "PtTe", "fit": 1}, "method": "One abrupt interface between two stoichiometric slabs in vacuum, at 0 K, with the film strained to the substrate. Indices are on the axes of each space group's standard setting. Each crystal was relaxed beforehand in r²SCAN+rVV10 in VASP. The learned potential PET-MAD ranked its faces and endings, and with D3 chose the arrangement, and but for magnetic metals and some other magnets set the film's thinning and inner displacements and each slab's far face, which DFT holds as they are. r²SCAN+rVV10 in our DFT code (PAW, 480 eV, dipole correction) relaxed up to 6 Å on each side of the interface, and the same atoms of each slab alone, for up to three pairs of endings. The values are those of the pair with the highest work of separation less the cost of its two cuts, which is the potential's less what the bare slabs gain in DFT.", "check_against_measurements": {"summary": "The works were compared with published values for 30 pairs. The 6 pairs of solid elements, whose values rest on estimated surface energies, were 0.27 J/m² off (root mean square), but the 24 of a metal on a carbide, nitride or boride, mostly measured as liquid drops and then raised by 28% (the median by which the solid metals' calculated surface energies exceed their liquids' measured surface tensions), were 1.3 J/m² too high on average, and their differences hardly beat predicting none (1.15 against 1.26 J/m²). The work functions of 41 faces, nearly all of elements, were 0.31 eV off, and 0.11 eV too low on average. Works between other compounds, and the distance, are unchecked. About a fifth of the library was added after this comparison: most of its magnets, ordered alloys and semimetals, every crystal of over 24 atoms, and those with Pr, Nd or a noble gas.", "properties": {"work of separation": {"bar": "missed, with an error in a change of 1.18 J/m², against a bar of 0.45 and 1.44 for predicting no change", "least_change_taken_as_resolved": "1.45 J/m²"}, "contact potential": {"bar": "missed, with an error in a change of 0.41 eV, against a bar of 0.30 and 0.82 for predicting no change", "least_change_taken_as_resolved": "0.45 eV"}}}, "warnings": ["r²SCAN often makes a magnetic metal's moments too large, as it may Co₂MnAl's.", "Nothing tests how far the two crystals would react in time, or whether this interface could be grown. Other faces, endings or oxygen contents can give very different values."], "substrate": {"formula": "Co2MnAl", "space_group": "Fm-3m", "lattice_lengths_A": [5.646, 5.646, 5.646], "face": "(111)", "cells_in_the_ending": 1, "outer_planes_before_relaxing": "Co, Mn at 0.8 Å, Co at 1.6 Å, Al at 2.4 Å", "on_the_relaxed_bare_face": "each element's outermost atom lies at a depth of 0.0 Å for Co, 0.8 Å for Mn and 2.4 Å for Al", "bare_work_function_eV": 4.23}, "film": {"formula": "PtTe", "space_group": "R-3m", "lattice_lengths_A": [3.96, 3.96, 20.328], "face": "(0001)", "cells_in_the_ending": 1, "outer_planes_before_relaxing": "Te, Pt at 1.2 Å, Pt at 2.7 Å", "on_the_relaxed_bare_face": "each element's outermost atom lies at a depth of 0.0 Å for Te and 1.2 Å for Pt", "note": "The lattice lengths are the unstrained crystal's, and the bare levels the strained film's.", "bare_work_function_eV": 4.82}, "fit": "1 cell of PtTe(0001) on 1 of Co₂MnAl(111), with [11-20] along [10-1], in 13.8 Å² and 24 atoms; the film is strained by +0.8% and +0.8% in the plane and −0.9% along its normal", "values": {"work_of_separation_J_per_m2": 2.56, "shortest_distance_across_A": 2.55, "contact_potential_eV": 0.58}, "standard_errors": {}, "definitions": {"work_of_separation_J_per_m2": "The energy to part the interface into two relaxed slabs, with the film still strained.", "shortest_distance_across_A": "The shortest distance between an atom of the substrate and one of the film.", "contact_potential_eV": "The film's work function less the substrate's, on the bare faces that join."}, "search": ["the learned potential PET-MAD, with D3's dispersion, relaxed 48 placings of 3 pairs of endings, and has a work of separation of 2.71 J/m² for this one", "Co₂MnAl ends, before relaxing and in one cell of its face, in Co, Mn at 0.8 Å, Co at 1.6 Å, Al at 2.4 Å", "PtTe ends, before relaxing and in one cell of its face, in Te, Pt at 1.2 Å, Pt at 2.7 Å", "the potential has no spin, and was given Ni in place of Co and Cr in place of Mn", "in the search, magnetic Co₂MnAl kept its bulk's structure throughout"], "other_endings": ["in the same DFT with Co₂MnAl ending in Al, Co at 0.8 Å, Mn at 1.6 Å, Co at 2.4 Å, which ranks 0.48 J/m² behind: contact potential +0.44 eV and work of separation 2.18 J/m², with a bare work function of 4.37 eV for Co₂MnAl and Te–Co nearest across (its joined cell's furthest atom, of Al, moved 0.09 Å)", "in the same DFT with Co₂MnAl ending in Mn, Co at 0.8 Å, Al at 1.6 Å, Co at 2.4 Å, which ranks 0.69 J/m² behind: contact potential +0.90 eV and work of separation 2.18 J/m², with a bare work function of 3.92 eV for Co₂MnAl and Te–Mn nearest across (its joined cell's furthest atom, of Te, moved 0.17 Å)"], "bonding": "shortest distance across 2.55 Å (Te–Mn, the film's atom first); contacts within 1.17 times their covalent radii and 0.7 Å of both atoms' shortest: Te–Mn 7.2 per nm² at 2.55 Å, Te–Co 21.7 per nm² at 2.75–2.76 Å, Pt–Co 7.2 per nm² at 2.78 Å", "magnetism": ["bulk Co₂MnAl is ferromagnetic, with 0.8 µB on Co and 2.9 µB on Mn and 4.1 µB for each formula unit, which came lowest from 10 collinear starts in VASP's r²SCAN before it was relaxed, by 54 meV for each magnetic atom; longer and non-collinear orders weren't tried, and the real crystal's may differ", "in our DFT code's spheres, which differ from VASP's, its magnetic atoms nearest the interface have 1.8 µB on Co, against 1.8 µB on Co at the bare face; inside the slab they have 2.8 µB on Mn and 0.9 µB on Co", "with spins started as in the bulk, the joined cell has 19.5 µB, and its parts 20.1"], "moments_of_the_structures_atoms_bohr_magnetons": [-0.1, 1.27, 3.1, 1.08, -0.1, 0.85, 2.84, 0.88, -0.1, 0.91, 2.89, 1.1, -0.1, 1.4, 2.95, 1.83, -0.0, -0.0, -0.0, -0.01, 0.0, 0.01, 0.02, -0.03], "structure": {"cell_A": [[3.992, 0.0, 0.0], [-1.996, 3.457, 0.0], [0.0, 0.0, 38.4]], "symbols": "Al Co Mn Co Al Co Mn Co Al Co Mn Co Al Co Mn Co Te Pt Pt Te Te Pt Pt Te", "substrate_atoms": 16, "positions_from_the_learned_potential_A": [[2.0, 1.15, 6.95], [0.0, 2.3, 7.77], [0.0, 0.0, 8.58], [2.0, 1.15, 9.4], [0.0, 2.3, 10.21], [0.0, 0.0, 11.03], [2.0, 1.15, 11.84], [0.0, 2.3, 12.66], [0.0, 0.0, 13.47], [2.0, 1.15, 14.29], [0.0, 2.3, 15.1], [0.0, 0.0, 15.92], [2.0, 1.15, 16.73], [0.0, 2.3, 17.55], [0.0, 0.0, 18.36], [2.0, 1.15, 19.18], [2.04, 1.08, 31.45], [-1.95, 3.39, 30.24], [0.04, 2.24, 28.76], [2.04, 1.08, 27.53], [2.03, 3.38, 24.81], [0.04, 2.23, 23.57], [2.04, 1.08, 22.1], [2.03, 3.39, 20.85]], "relaxed_positions_A": [[2.0, 1.15, 6.95], [0.0, 2.3, 7.77], [0.0, 0.0, 8.58], [2.0, 1.15, 9.4], [0.0, 2.3, 10.21], [0.0, 0.0, 11.03], [2.0, 1.15, 11.84], [0.0, 2.3, 12.66], [0.0, 0.0, 13.47], [2.0, 1.15, 14.3], [0.0, 2.3, 15.13], [0.01, -0.0, 15.91], [2.0, 1.15, 16.74], [0.01, 2.3, 17.67], [0.01, -0.01, 18.27], [2.01, 1.14, 19.31], [1.98, 1.14, 31.44], [-2.01, 3.44, 30.23], [-0.02, 2.29, 28.76], [1.98, 1.14, 27.52], [1.99, 3.44, 24.78], [-0.0, 2.29, 23.56], [2.0, 1.13, 22.1], [2.0, 3.44, 20.82]], "largest_force_eV_per_A": 0.051}, "run_times": ["structure search with the learned potential PET-MAD and D3 (24 atoms): 81 s on 16 vCPUs (AMD EPYC).", "r²SCAN+rVV10 relaxation of a slab in our DFT code, 7 runs (8 to 24 atoms): 38 to 1,746 s each on 16 vCPUs (AMD EPYC, Intel Xeon).", "r²SCAN+rVV10 single point of a slab in our DFT code, 7 runs (8 to 24 atoms): 29 to 416 s each on 16 vCPUs (AMD EPYC, Intel Xeon)."]}